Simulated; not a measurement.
{"formula": "Na3P", "space_group": "P6_3/mmc", "property": "spin–orbit splittings at the band edges", "method": {"name": "r²SCAN with spin–orbit coupling", "program": "dft", "known_error": "In our tests on 11 semiconductors with no atom heavier than tellurium, r²SCAN's split-off energies were typically 5% under the measured ones (in Carrier and Wei, arXiv:cond-mat/0403409), while its gaps are usually too narrow, and its spin splittings have had only one test against measurement (Sakano et al., arXiv:1205.3005)."}, "notes": ["The bands, and so the gap, were made self-consistent with spin–orbit coupling, with no atom moved.", "The crystal has an inversion, which with time reversal keeps every level twofold, so no band's spins are split."], "structure": {"cell": {"a": 4.928, "c": 8.775}, "sites": [["Na", "2b", 0, 0, 0.25], ["Na", "4f", "1/3", "2/3", 0.5804], ["P", "2c", "1/3", "2/3", 0.25]], "relaxed_in": "r²SCAN", "starting_structure": "a measured one from the Crystallography Open Database"}, "values": {"r²SCAN_gap_without_the_coupling_eV": 0.98, "r²SCAN_gap_with_the_coupling_eV": 0.97, "valence_top_at": "Γ", "conduction_bottom_at": "Γ", "valence_spin_splitting_meV": 0, "valence_spin_splitting_coefficient_α_eV_Å": 0, "conduction_spin_splitting_meV": 0, "conduction_spin_splitting_coefficient_α_eV_Å": 0}, "ground_state": {"method": "r²SCAN", "program": "dft", "energy_above_hull_meV_per_atom": 0, "magnetic_order": "none"}, "notes_on_the_results": {"notes": ["Without the coupling, neither edge is a threefold level that lies clear of the other bands, so no split-off energy is given.", "The remaining notes are on the crystal's structure and ground state.", "At its size, the gap in r²SCAN is typically 20 to 40% too narrow, by our tests, and can be under half the real one."]}, "run_times": {"this_property": ["r²SCAN+SOC single point with band energies (8 atoms, 108 k-points, with a search for the band edges over many further k-points): 7 s on 16 vCPUs (AMD EPYC)."]}}